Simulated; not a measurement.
{"formula": "LiAl(CN2)2", "space_group": "Pbcn", "property": "quasiparticle band gap", "method": {"name": "G₀W₀ from r²SCAN, without phonons or spin–orbit coupling", "program": "dft", "known_error": "In our tests on 44 semiconductors without heavy atoms, none an oxide, G₀W₀ from r²SCAN missed the measured band gap by 0.15 eV on average, and was more often too wide."}, "notes": ["Excitons absorb light below this gap: by some tens of meV in a covalent semiconductor, by up to several tenths of an eV in an oxide, and by 1 to 4 eV where molecular ions or separate groups, such as NO₂⁻ or VO₄³⁻, hold them.", "The DFT code gives the quasiparticle levels, and our own scripts extrapolate them in plane waves and k-points and interpolate them onto a denser mesh of k-points.", "Coordinates of k are in the reciprocal axes of the conventional cell."], "caution": "Some of these results are doubtful; see the notes after them.", "structure": {"cell": {"a": 9.17, "b": 6.406, "c": 5.381}, "sites": [["Li", "4c", 0, 0.1177, 0.25], ["Al", "4c", 0, 0.6216, 0.25], ["C", "8d", 0.2464, 0.3697, 0.088], ["N", "8d", 0.1138, 0.3986, 0.0659], ["N", "8d", 0.1238, 0.1549, 0.6081]], "relaxed_in": "r²SCAN", "starting_structure": "a calculated one from the Materials Project"}, "values": {"band_gap_eV": 6.34, "gap_type": "indirect, but nearly direct", "valence_top_at": "near k = (0, 0, 0.17)", "conduction_bottom_at": "near k = (0, 0, 0.32)", "least_direct_gap_eV": 6.36, "least_direct_gap_at": "near k = (0, 0, 0.23)", "numerical_error_eV": 0.08, "quasiparticle_weight_at_valence_top": 0.81, "quasiparticle_weight_at_conduction_bottom": 0.83, "gap_between_the_same_states_in_r²SCAN_eV": 4.02, "gap_between_the_same_states_with_bare_exchange_eV": 12.0}, "ground_state": {"method": "r²SCAN", "program": "dft", "energy_above_hull_meV_per_atom": 0, "band_gap_eV": 4.02, "magnetic_order": "none"}, "notes_on_the_results": {"notes": ["At their nearest, the two edges' k-points lie 0.18 Å⁻¹ apart.", "Other k-points, in another valley or along a flat band, lie so near an edge in energy that whether the gap is direct is too close to tell. Taken at face value, the valence band is 0.04 eV lower at a point near k = (0, 0.2, 0) than at a point near k = (0, 0, 0.17).", "On 18 k-points, with the screening and the empty bands cut off at 100 eV, G₀W₀'s gap is an unconverged 6.02 eV. Extrapolating the mesh, from 8 and 18 points, changes that by 0.00 eV. Extrapolating the basis, by runs with harder PAW files and cutoffs of up to 260 eV on a coarser mesh, and by a remainder that is fitted to higher cutoffs in small cells, changes it by +0.32 eV. An edge lies between the mesh's points, where the correction is interpolated. The numerical error is about ±0.08 eV, mostly from the basis."]}, "run_times": {"this_property": ["G₀W₀@r²SCAN quasiparticle energies with their ground state, 4 runs (32 atoms): from 16 s (2 k-points, 786 bands, 100 eV screening cutoff) to 77 s (2 k-points, 1,605 bands, 165 eV screening cutoff) on 4 vCPUs (Intel Xeon), summing to 3.0 min.", "G₀W₀@r²SCAN quasiparticle energies with their ground state, 2 runs (32 atoms): 29 s (18 k-points, 786 bands, 100 eV screening cutoff) and 55 s (2 k-points, 3,093 bands, 260 eV screening cutoff) on 16 vCPUs (Intel Xeon).", "r²SCAN single point with band energies (32 atoms, 36 k-points, bands at 7 k-points): 12 s on 4 vCPUs (Intel Xeon).", "Together these used 35 vCPU-minutes."]}}